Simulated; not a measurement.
{"fragment": "CH2CCCHCHCHCO", "formula": "C7H5O", "face": "Rh(211)", "about": "Part of a network of reactions for the thermal atomic layer deposition of Rh on itself. The slab was cut from the crystal at rev-vdW-DF2's lattice (a = 3.811 Å), and is 8.4 Å thick, with its lowest 50% of atoms held. It has (111) terraces three atoms wide, between (100) steps. In rev-vdW-DF2's tests of this slab with Cl, CO and an adatom, a finer k-mesh than the energies' moved an energy of adsorption by up to 0.02 eV (1.3%), a wider cell (where the site was the same) by 0.006 eV (0.4%), and more held layers by 0.03 eV (1.7%), where the percentages are of those energies' mean size. The clean slab has no moment in rev-vdW-DF2, but r²SCAN+rVV10 has a magnetic state that is 2 meV an atom lower, which isn't used.", "method": "Plane-wave PAW DFT. rev-vdW-DF2 made the structures and vibrations, from starts that learned potentials proposed, and r²SCAN+rVV10, optB88-vdW and RPBE are single points on those structures. optB88-vdW is close kin to rev-vdW-DF2, so their agreement shows little, and RPBE has no dispersion, so it binds large fragments too weakly. A star marks what is adsorbed. Each fragment is alone in its cell on a clean face, where a film that grows is crowded and rough. Energies are electronic, with no zero-point energy unless they say so. The slab is Rh72, with its lowest 36 atoms held, in a cell of 1.07 nm² by 25 Å, with a dipole correction. Its k-mesh is 2×2 shifted for structures and 3×3 for energies, which are extrapolated from a Gaussian smearing of 0.2 eV. Each energy had a search for lower electronic states. rev-vdW-DF2's also tested for a magnet, and the other methods have spin only where it found one. Free molecules and solids were relaxed in rev-vdW-DF2 too, in cells and meshes of their own, and each method has one cutoff for them and the slab. Atoms count as bonded within 1.22 times the sum of their covalent radii plus 0.1 Å, and hollows of different stacking aren't told apart. Wavenumbers are with the slab held still, so by the reduced mass the stretch of a bond to one of its atoms is too low, by up to about half where that atom is much the lighter.", "search": "The learned potential PET-MAD relaxed 112 starts, which were made by docking it at random sites. It then tried 96 changes to the lowest. Another learned potential relaxed 144 more starts. DFT relaxed 5 of the proposed structures.", "known_errors": ["Against 9 binding energies of H, O and small molecules on Ru, Rh and Ir, derived from measurements, the mean absolute error was 0.33 eV (29% of the mean size) in rev-vdW-DF2, 0.49 (43%) in r²SCAN+rVV10, 0.33 (29%) in optB88-vdW and 0.29 (25%) in RPBE. In rev-vdW-DF2, all of them were too strong. RPBE's error is mostly that of NH₃ and two alkanes, which it binds too weakly or not at all. In rev-vdW-DF2, 7 differences between them of over 0.2 eV (0.61 on average) were 25% off, and 100% had the right sign. So rev-vdW-DF2 missed our pass mark (0.2 eV and 25%, with differences under 50% off and 85% right in sign). Trends between faces are barely tested. No measured case had a halogen, a precursor or a large ligand, or was on Mo or a compound.", "A random 75 early fragments were searched again, about three times as hard and from another seed. In rev-vdW-DF2 that found a state over 0.1 eV lower (3% of a mean formation energy) in 6 of them, by at most 0.8 eV. The larger ones among them had had about 50 to 65 starts on PET-MAD, where later ones have 112."], "first_starts_that_became_something_else_on_PET-MAD": {"cyclo[C(CH2)C(O)CHCHCHC]*": 2, "cyclo[C(CCH2)C(O)CHCHCH]*": 2, "cyclo[C(CH2)CCHCHCH(CO)]*": 1, "cyclo[C(CH2)CCHCH(CHCO)]*": 1, "others": 3}, "formation_energy_eV": {"reaction": "7 CH4(g) + H2O(g) → CH2CCCHCHCHCO* + 12.5 H2(g)", "rev-vdW-DF2": 6.43, "r²SCAN+rVV10": 7.13, "optB88-vdW": 6.55, "RPBE": 9.34, "range": "2.91 eV, 40% of their mean size (0.70 eV without RPBE)", "signs": "agree"}, "in_rev-vdW-DF2": {"bonded": "C to 1 Rh (×4); C to 2 Rh (×2); C to 3 Rh; O to 1 Rh", "bonds_to_the_slab_Å": {"C1–Rh(s)": [2.16], "C4–Rh(s)": [2.02, 2.27], "C5–Rh(s)": [2.07, 2.12], "C6–Rh(s)": [2.19], "C8–Rh(s)": [2.21], "C10–Rh(s)": [2.17], "C12–Rh(s)": [2.07, 2.24, 2.41], "O13–Rh(s)": [2.08]}, "own_bonds_Å": {"C1–C4": 1.41, "C4–C5": 1.46, "C5–C6": 1.48, "C6–C8": 1.43, "C8–C10": 1.45, "C10–C12": 1.44, "C12–O13": 1.28}, "bader_charge_e": -0.81, "bader_charges_e": {"C1": -0.1, "C4": -0.19, "C5": -0.17, "C6": -0.06, "C8": -0.05, "C10": -0.07, "C12": 0.57, "O13": -1.02}, "work_function_eV": {"clean": 5.15, "with_it": 4.69}, "d_band_centre_of_the_bonded_atoms_when_clean_eV": -1.71, "largest_move_of_a_slab_atom_Å": 0.32, "wavenumbers_cm-1": "117 157 171 191 280 311 319 338 345 389 415 437 469 481 548 606 628 722 776 811 849 869 918 934 1002 1023 1091 1168 1274 1300 1335 1390 1396 1408 2976 2983 3021 3055 3066", "poses_and_their_eV_above_it_on_the_structures_mesh": [["C to 1 Rh (×4); C to 2 Rh (×2); C to 3 Rh; O to 1 Rh", 0.0], ["C to 1 Rh (×4); C to 2 Rh (×2); C to 3 Rh; O to 2 Rh", 0.24], ["C to 1 Rh (×4); C to 2 Rh (×3); O to 2 Rh", 0.27], ["C to 1 Rh (×3); C to 2 Rh (×3); O to 1 Rh", 0.29], ["C to 1 Rh (×4); C to 2 Rh (×2)", 0.42]], "structure_Å": "C1 0.00 0.00 1.94; H2 -0.49 -0.74 2.58; H3 0.03 1.03 2.33; C4 1.00 -0.41 1.02; C5 2.22 0.23 0.56; C6 3.51 -0.24 1.12; H7 3.56 -1.31 1.37; C8 4.55 0.58 1.65; H9 5.34 0.06 2.20; C10 4.44 2.01 1.89; H11 4.98 2.43 2.76; C12 3.33 2.76 1.37; O13 2.86 3.82 1.90; Rh(s) -1.07 -0.36 0.09; Rh(s) 0.91 -2.17 0.03; Rh(s) 2.35 -0.42 -1.40; Rh(s) 2.58 2.07 -0.43; Rh(s) 4.82 0.34 -0.53; Rh(s) 5.14 2.94 0.06; Rh(s) 2.96 4.72 0.02"}, "run_times": ["a search for a fragment's poses with the learned potential PET-MAD (85 atoms): 661 s on 16 vCPUs (Intel Xeon).", "relaxations with a learned potential, and not DFT (85 atoms): 43 s on one shared H100.", "rev-vdW-DF2 relaxation of a slab, 6 runs (72 to 85 atoms): 34 to 296 s each on 16 vCPUs (AMD EPYC, Intel Xeon).", "rev-vdW-DF2 single point on a slab, with a search for lower electronic states, 3 runs (72 to 85 atoms): 25 to 394 s each on 16 vCPUs (AMD EPYC).", "r²SCAN+rVV10 single point on a slab, with a search for lower electronic states, 2 runs (72 to 85 atoms): 122 to 500 s each on 16 vCPUs (AMD EPYC, Intel Xeon).", "optB88-vdW single point on a slab, with a search for lower electronic states, 2 runs (72 to 85 atoms): 38 to 64 s each on 16 vCPUs (AMD EPYC).", "RPBE single point on a slab, with a search for lower electronic states, 2 runs (72 to 85 atoms): 29 to 107 s each on 16 vCPUs (AMD EPYC, Intel Xeon).", "rev-vdW-DF2 force constants of an adsorbate by finite differences in the DFT code, 3 runs (85 atoms): 468 to 2,067 s each on 16 vCPUs (AMD EPYC, Intel Xeon)."]}